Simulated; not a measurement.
{"formula": "Na6RhF12", "space_group": "P-1", "property": "band gap", "method": {"name": "HSE06, without phonons or spin–orbit coupling", "program": "dft", "known_error": "In our one test on a magnet of a 4d or 5d metal HSE06's gap was about 2 eV wider than the measured one, and in 44 magnetic insulators of 3d metals it missed by 0.7 eV on average."}, "notes": ["The least direct gap is taken within one spin.", "Coordinates of k are in the reciprocal axes of the conventional cell.", "The remaining notes are on the crystal's structure and ground state.", "r²SCAN can choose the wrong magnetic order, or give one to a crystal that really has none."], "caution": "Some of these results are doubtful; see the notes after them.", "structure": {"cell": {"a": 6.249, "b": 6.482, "c": 6.783, "alpha": 97.74, "beta": 104.57, "gamma": 93.64}, "sites": [["Na", "2i", 0.1912, 0.6113, 0.3256], ["Na", "2i", 0.3237, 0.135, 0.5792], ["Na", "2i", 0.3848, 0.6644, 0.8518], ["Rh", "1a", 0, 0, 0], ["F", "2i", 0.002, 0.7081, 0.9221], ["F", "2i", 0.0627, 0.9554, 0.2799], ["F", "2i", 0.1306, 0.4337, 0.5818], ["F", "2i", 0.2977, 0.0349, 0.012], ["F", "2i", 0.4225, 0.818, 0.5954], ["F", "2i", 0.4604, 0.6312, 0.1782]], "relaxed_in": "r²SCAN", "starting_structure": "a calculated one from the Alexandria database"}, "values": {"band_gap_eV": 0.74, "gap_type": "indirect, but nearly direct", "valence_top_at": "Γ", "conduction_bottom_at": "zone-boundary point k = (0.5, 0, −0.5)", "least_direct_gap_eV": 0.77, "least_direct_gap_at": "Γ"}, "ground_state": {"method": "r²SCAN", "program": "dft", "energy_above_hull_meV_per_atom": 47, "band_gap_eV": 0.18, "magnetic_order": "ferromagnetic", "kind_of_order_is_decided_in_this_method": false}, "notes_on_the_results": {"notes": ["Both edges belong to the minority spin.", "The moments change markedly in HSE06: one on F is 0.47 μB and has turned over, against 0.45 μB in r²SCAN.", "The remaining notes are on the crystal's structure and ground state.", "The crystal's relaxation began in space group R-3 with 19 atoms in the primitive cell, and didn't keep that symmetry.", "The magnetic order is undecided, since the orders that were compared may have ended in different structures or states.", "The ground state leaves out spin–orbit coupling, which is strong on Rh, and can change or remove the moments, and with them the order and any gap."]}, "run_times": {"this_property": ["HSE06 single point with band energies, 3 runs (19 atoms, 36 k-points, spin-polarised): from 33 s to 83 s (both of those: bands at 11 k-points) on 16 vCPUs, summing to 3.0 min.", "PBEsol+U single point, 5 runs (19 atoms, 12 k-points, spin-polarised): 6 to 16 s each on 4 vCPUs, summing to 62 s.", "PBEsol+U search for the lowest filling of the orbitals (19 atoms, 12 k-points, spin-polarised, light settings): 2.4 min on 4 vCPUs (Intel Xeon).", "Together these used 62 vCPU-minutes."]}}